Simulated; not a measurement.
{"formula": "W5Si3", "space_group": "I4/mcm", "property": "plasma frequency and Fermi velocity", "method": {"name": "r²SCAN", "program": "The DFT code and BoltzTraP2 26.3.1", "known_error": "In our tests on 28 metals, its plasma frequencies missed the measured ones by 13% in the median and were mostly too high, most of all in the magnets Fe and FeSn, at 1.7 and 2.6 times the measured."}, "notes": ["BoltzTraP2 interpolated the bands from 240 irreducible k-points. The sums over the Fermi surface are at 300 K, without spin–orbit coupling. The plasma frequency is Drude's, unscreened. All electrons are taken to have one mean free path λ, which isn't calculated. Correlations that make electrons heavier are left out."], "structure": {"cell": {"a": 9.621, "c": 4.937}, "sites": [["W", "4b", 0, 0.5, 0.25], ["W", "16k", 0.0755, 0.2236, 0], ["Si", "4a", 0, 0, 0.25], ["Si", "8h", 0.1678, 0.6678, 0]], "relaxed_in": "r²SCAN", "starting_structure": "a calculated one from the Materials Project"}, "values": {"plasma_frequency_eV": 3.63, "rms_fermi_velocity_1e5_m_per_s": 4.02, "resistivity_times_mean_free_path_1e-16_ohm_m2": 15.9, "lowest_plasma_frequency_eV": 3.43, "highest_plasma_frequency_eV": 3.73, "resistivity_times_mean_free_path_along_best_axis_1e-16_ohm_m2": 15.2, "resistivity_times_mean_free_path_along_worst_axis_1e-16_ohm_m2": 17.7}, "ground_state": {"method": "r²SCAN", "program": "dft", "energy_above_hull_meV_per_atom": 20, "magnetic_order": "none"}, "notes_on_the_results": {"notes": ["The plasma frequency is 3.73 eV in the ab plane and 3.43 along c, with a root mean square of 3.63.", "The resistivity times λ is 15.2 × 10⁻¹⁶ Ω m² in the ab plane and 17.7 along c, with a harmonic mean of 15.9."]}, "run_times": {"this_property": ["r²SCAN single point with band energies, 5 runs (16 atoms, 192 k-points): from 8 s (bands at 110 k-points) to 22 s (bands at 320 k-points) on 16 vCPUs (AMD EPYC), summing to 76 s.", "BoltzTraP2, band interpolation and Boltzmann transport, 3 runs (16 atoms): from 2 s (8 bands, 42 irreducible k-points) to 3 s (9 bands, 240 irreducible k-points) on 4 vCPUs (Intel Xeon), summing to 8 s.", "Together these used 21 vCPU-minutes."]}}